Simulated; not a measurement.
{"formula": "PbCuAsS3", "space_group": "Pmn2_1", "property": "each d shell's own U and V, and the gap and moments with them", "method": {"name": "linear response for U and V, starting from the crystal as relaxed in r²SCAN", "program": "dft", "settings": {"element": "Cu"}, "run_in": "PBEsol+U+V", "as_run": ["Linear response in the DFT code, in PBEsol, gives this crystal no U. Cu has a full d shell, with every orbital at least 96% filled, and a full shell barely responds to a shift of its levels, so that a U from it would mean nothing."], "in_general": "U, the repulsion within a d shell, and V, that with the ligands' p shells, come from their occupations' response to shifted levels, self-consistently in PBEsol, on the ground state's structure and magnetic order. A U belongs to its functional and orbitals, here the 2+ ions'. Gaps missed measured ones by 0.7 eV on average. A 3d oxide's valence top can be falsely O p, as in LiCoO₂. The DFT code calculates the states, their responses and each U and V. Our own scripts take means, gaps and orbitals' shares from its outputs, and the middle of any V that it gives only as a range."}, "structure": {"cell": {"a": 7.615, "b": 8.148, "c": 8.954}, "sites": [["Pb", "2a", 0, 0.0485, 0], ["Pb", "2a", 0, 0.419, 0.308], ["Cu", "4b", 0.239, 0.226, 0.7304], ["As", "2a", 0, -0.0002, 0.4667], ["As", "2a", 0, 0.5671, 0.8814], ["S", "2a", 0, 0.2472, 0.5828], ["S", "2a", 0, 0.7177, 0.1], ["S", "4b", 0.2249, 0.0467, 0.3039], ["S", "4b", 0.2279, 0.3953, 0.9373]], "relaxed_in": "r²SCAN", "starting_structure": "a measured one from the Crystallography Open Database"}, "values": {"mean_U_by_linear_response_in_eV": null, "mean_V_to_the_ligands_by_linear_response_in_eV": null, "band_gap_by_PBEsol+U+V_in_eV": null, "largest_moment_of_an_atom_by_PBEsol+U+V_in_μB": null, "d_share_of_the_valence-band_top_by_PBEsol+U+V_in_%": null}, "notes_on_the_results": {"notes": ["Linear response in the DFT code, in PBEsol, gives this crystal no U. Cu has a full d shell, with every orbital at least 96% filled, and a full shell barely responds to a shift of its levels, so that a U from it would mean nothing."]}, "run_times": {"this_calculation": ["PBEsol+U+V ground state (24 atoms, 4 k-points): 15 s on 32 vCPUs (Intel Xeon)."]}}